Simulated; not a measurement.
{"formula": "Rb4AuICl2", "space_group": "P2/m", "property": "band gap's change with temperature", "method": {"name": "the non-adiabatic theory of Allen, Heine and Cardona, with r²SCAN's electrons and harmonic phonons from displaced atoms in a supercell", "program": "VASP 6.6.1, with our DFT code for the Born charges and the electronic permittivity; UPET 0.3.1 for the learned potentials; phonopy 4.13.0 to test the phonons; and our own scripts for the force constants, the longest polar waves and Fröhlich's estimate", "known_error": "In our tests on tetrahedral group IV, III–V and II–VI semiconductors, 12 slopes near 300 K were typically 12% off measurement, mostly too gentle, and 15 zero-point shifts 40% off (most against the values in Miglio et al., arXiv:2011.12765), mostly too large in size, but other crystals may err far more: in LiH the method missed nearly all of the gap's measured fall from 0 to 300 K."}, "notes": ["Each shift, and each change of the cell, is from the static crystal, whose atoms are at rest. A band edge's shift is positive upward in energy. The edges' wave vectors are the ground state's, and a real or warm crystal may order its valleys otherwise. Excitons, spin–orbit coupling and the phonons' anharmonicity are left out.", "The phonons were calculated in one supercell, of 64 atoms and with one wave vector for its electrons, and interpolated to a mesh of 10×16×12, with a correction for longer polar waves.", "A broadening of the levels by 20 meV leaves the polar phonons' part of the slope unsure by about 20%, and usually too steep.", "With I and Au, spin–orbit coupling can change an edge and its shift.", "The vibrations are calculated without rVV10, in the cell that was relaxed with it.", "Fröhlich's binding, αħω, is what the field of the polar phonons alone would give a carrier at its band edge, and is only for comparison. Its mass is the square of the mean of √m over directions and over the edge's bands, a polar phonon's energy from the edge.", "A band edge's k is in the reciprocal vectors of the cell that is given.", "The remaining notes are on the crystal's structure and ground state.", "In our tests on compounds of Rh, Ir, Pd, Pt or Au with oxygen or a halogen, the gap in r²SCAN+rVV10 was typically 30 to 50% narrower than HSE06's, which may itself be too wide."], "caution": "Some of these results are doubtful; see the notes after them.", "values": {"slope_at_300_K_meV_per_K": null, "zero_point_shift_meV": null, "shift_at_300_K_meV": null, "change_from_0_to_300_K_meV": null, "band_gap_at_300_K_in_r²SCAN+rVV10_eV": null, "by_vibrations_at_a_fixed_lattice": {"slope_at_300_K_meV_per_K": -1.65, "zero_point_shift_meV": -227, "shift_at_300_K_meV": -622}, "valence_edge_at_a_fixed_lattice": {"at": "the zone-boundary point k = (0, 0.5, 0.5)", "slope_at_300_K_meV_per_K": 1.21, "zero_point_shift_meV": 151, "shift_at_300_K_meV": 446}, "conduction_edge_at_a_fixed_lattice": {"at": "the zone-boundary point k = (0, 0, 0.5)", "slope_at_300_K_meV_per_K": -0.44, "zero_point_shift_meV": -76, "shift_at_300_K_meV": -176}, "frohlich_coupling": {"hole": 8.5, "electron": 4.2}, "frohlich_binding_meV": {"hole": 141, "electron": 69}, "frohlich_mass_m_e": {"hole": 3.0, "electron": 0.74}, "mean_electronic_permittivity": 2.7, "mean_static_permittivity": 5.1, "mean_polar_phonon_meV": 16, "mean_phonon_meV": 9, "rms_displacement_along_one_axis_pm": {"Cl": {"0 K": 7.0, "300 K": 17.8}, "Rb": {"0 K": 5.8, "300 K": 18.0}, "I": {"0 K": 5.2, "300 K": 17.7}, "Au": {"0 K": 5.1, "300 K": 20.1}}}, "structure": {"cell": {"a": 8.305, "b": 4.797, "c": 8.421, "beta": 109.22}, "sites": [["Rb", "2m", 0.2348, 0, 0.7245], ["Rb", "2n", 0.2501, 0.5, 0.27], ["Au", "1a", 0, 0, 0], ["I", "1e", 0.5, 0.5, 0], ["Cl", "1f", 0, 0.5, 0.5], ["Cl", "1g", 0.5, 0, 0.5]], "relaxed_in": "r²SCAN+rVV10", "starting_structure": "a calculated one from the Alexandria database"}, "ground_state": {"method": "r²SCAN+rVV10", "program": "our DFT code", "energy_above_hull_meV_per_atom": 45, "band_gap_eV": 3.54, "band_gap_with_spin_orbit_eV": 3.45, "magnetic_order": "none"}, "notes_on_the_results": {"notes": ["The thermal expansion is left out, since in the learned potential PET-OMAD, which relaxes the structure in place of DFT, some modes change so steeply with strain that the approximation fails by 300 K, as it does near a soft mode or in a very anharmonic crystal.", "Taken at face value it gives a mean linear coefficient of 55.4 × 10⁻⁶/K.", "Without the expansion there are no totals, and the values at a fixed lattice aren't those of a real crystal.", "Halving that mesh moves the shifts at 0 and 300 K by 41 and 27 meV, and the slope by 0.30 meV/K, so they are rough.", "A hole couples so strongly that it may well trap itself, which this theory leaves out.", "Another valley lies close to the conduction edge, and may shift differently.", "Rb and Au move so far that anharmonicity, which is left out, probably matters at 300 K.", "In VASP's runs for the vibrations, the gap between the wave vectors of the ground state's edges is 3.63 eV before any shift."]}, "run_times": {"this_property": ["Our DFT code, r²SCAN single point (8 atoms, 32 k-points): 8 s on 4 vCPUs (Intel Xeon).", "Our DFT code, r²SCAN DFPT permittivity and Born charges with their ground state (8 atoms, 32 k-points, further k-points of its own for the field's response): 27 s on 16 vCPUs (Intel Xeon).", "The learned potential PET-OMAD, relaxation, and quasi-harmonic phonons in supercells (8-atom unit cell): 90 s on 4 vCPUs (AMD EPYC).", "Our DFT code, r²SCAN+rVV10 single point with band energies, 3 runs (8 atoms, 32 k-points): from 6 s (bands at 5 k-points) to 8 s (bands at 15 k-points) on 4 vCPUs (AMD EPYC), summing to 21 s."]}}